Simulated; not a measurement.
{"formula": "CsMnP", "space_group": "P4/nmm", "property": "electric field gradients and quadrupole couplings", "method": {"name": "r²SCAN+rVV10", "program": "dft", "known_error": "In our tests on 74 crystals, none a known magnet or with a U, 83 quadrupole couplings lay typically 10% from the measured ones, but small ones can be far off, and in four salts with nearly degenerate d orbitals Fe's Mössbauer splittings were mostly 1.6 to 3 times too large."}, "notes": ["The gradients are for atoms at rest. Vzz is the tensor's principal value of largest size. A coupling is the size of eQVzz/h, for the isotope's tabulated quadrupole moment Q (Stone, IAEA, INDC(NDS)-0833, 2021).", "The remaining notes are on the crystal's structure and ground state.", "Without a U, the gap in r²SCAN+rVV10 of a compound with moments on an open d shell can be several times too narrow.", "r²SCAN+rVV10 can choose the wrong magnetic order, or give one to a crystal that really has none."], "structure": {"origin_choice": 2, "cell": {"a": 4.222, "c": 8.854}, "sites": [["Cs", "2c", 0.25, 0.25, 0.3483], ["Mn", "2a", 0.75, 0.25, 0], ["P", "2c", 0.25, 0.25, 0.8519]], "relaxed_in": "r²SCAN+rVV10", "starting_structure": "a measured one from the Crystallography Open Database"}, "values": {"sites": {"Cs": {"Vzz_1e21_V_per_m2": 0.82, "asymmetry": 0.0, "isotope": "133Cs", "quadrupole_coupling_size_MHz": 0.068, "highest_NQR_line_MHz": 0.015}, "Mn": {"Vzz_1e21_V_per_m2": 3.1, "asymmetry": 0.0, "Vzz_axis": "along c", "isotope": "55Mn", "quadrupole_coupling_size_MHz": 24.7, "highest_NQR_line_MHz": 7.42}, "P": {"Vzz_1e21_V_per_m2": -0.21, "asymmetry": 0.0}}}, "ground_state": {"method": "r²SCAN+rVV10", "program": "dft", "energy_above_hull_meV_per_atom": 0, "magnetic_order": "antiferromagnetic"}, "notes_on_the_results": {"notes": ["By Löwdin's projections, Mn's d orbitals hold 5.49 electrons, and dxy + dx²−y² − (dxz + dyz)/2 − dz² is +0.07, with z along the axis of Vzz. These counts move charge from anions to cations, so they compare only between sites with like neighbours, and to about 0.03 electron. A positive imbalance makes Vzz more positive, but uneven p orbitals, which aren't counted, often outweigh it.", "The gradients are those of the magnetic state, whose order, uneven filling of the orbitals or slight distortion can give a site a gradient or an asymmetry that the structure's symmetry forbids. Where it makes a site's atoms differ, the largest is given. Vzz runs from +0.78 to +0.82 at Cs. An NQR line leaves out the hyperfine field of that order, which would split it."]}, "run_times": {"this_property": ["r²SCAN+rVV10 single point with electric field gradients (24 atoms, 72 k-points, spin-polarised): 22 s on 16 vCPUs (AMD EPYC).", "r²SCAN+rVV10 single point (24 atoms, 72 k-points, spin-polarised): 28 s on 16 vCPUs (AMD EPYC).", "Together these used 13 vCPU-minutes."]}}